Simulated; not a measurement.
{"material": "amorphous Al₀.₇Ga₀.₃O₁.₅ on Si", "family": "amorphous insulators on silicon, germanium and other cubic channels", "design": {"channel": "Si", "host": "Al", "guest": "Ga", "share": 0.3, "nitrogen": 0}, "what": "one cell of amorphous Al₀.₇Ga₀.₃O₁.₅", "formula": "Al35Ga15O75", "method": "Quenched from the melt with the learned potential PET-MAD, which also gave the vibrations, and relaxed with its cell in r²SCAN (our DFT code). The gap with vibrations is from one snapshot, so its difference from the gap at rest is noisy. A gap is at Γ. It passes over one filled level for every 20 anions, and up to as many empty ones that are spread over fewer than ten atoms. Our DFT code is version 0.2.0, and VASP is version 6.6.1, in our patched build r10. PET-MAD gives forces in two ways, as the gradient of its energy and by a quicker direct prediction, which needn't agree with it. This cell was quenched with the gradient, and the glasses in the method's own check against measurements with the direct forces. The optical permittivity is from r²SCAN in VASP.", "check_against_measurements": {"summary": "This method failed its check, against internal photoemission from one group on 12 channels and photoemission from seven groups on silicon. Between channels, a change in the insulator's conduction edge over the channel's valence edge was 0.68 eV off (root mean square), where 0.5 was allowed and predicting no change gives 0.70. A change of insulator was 0.69 eV off for electrons, against 0.64, and 0.87 for holes, against 0.92. Without silica, both were about twice as far off as predicting no change. Against internal photoemission, the conduction edges of insulators other than silica lay 0.5 eV too low on silicon, on average, and 0.5 eV too high on germanium. Barriers for holes were 0.7 eV too high on average, and Al₂O₃'s and HfO₂'s on silicon 0.9 to 2.3 eV too high. Nine of the alloy channels weren't compared, SiGe among them. The channel's gap, which the barrier for electrons subtracts, is unchecked, as are the density, the permittivity and the bonds.", "properties": {}}, "caveats": ["By our own rule, a cell is partly crystallised if its cations' strongest Bragg peak is over half a perfect crystal's. Glassy ones have 0.15 to 0.4 of it, and some lie between.", "The hybrid's gaps of these glasses can miss those of real films by about 2 eV either way. Silica's is 9.9 eV against a measured 8.9 (Afanas'ev and Stesmans, 2000)."], "quench_ps": 14.4, "partly_crystallised": false, "density_g_cm3": 3.594, "optical_permittivity_zz": 2.854, "gap_ev": {"r2scan": 3.679, "hse06": 4.815, "dielectric_dependent_pbe0": 6.578, "dielectric_dependent_pbe0_with_vibrations": 6.339}, "cations": {"Al": {"anions_around": 4.514, "median_bond_angstrom": 1.806}, "Ga": {"anions_around": 4.4, "median_bond_angstrom": 1.879}}, "largest_force_left_ev_angstrom": 0.036, "structure_from_learned_potential": {"lattice_angstrom": [[11.382, 0.0, 0.0], [0.0, 11.382, 0.0], [0.0, 0.0, 11.382]], "sites_fractional": [["O", 0.508, 0.1556, 0.1482], ["O", 0.8254, 0.9975, 0.4291], ["O", 0.8463, 0.4401, 0.068], ["O", 0.5282, 0.3122, 0.3551], ["Al", 0.4179, 0.1776, 0.6504], ["O", 0.9904, 0.2019, 0.4318], ["Al", 0.3132, 0.2862, 0.9016], ["O", 0.4055, 0.0313, 0.5983], ["Al", 0.0391, 0.6242, 0.8089], ["O", 0.2703, 0.6009, 0.1433], ["O", 0.1779, 0.0364, 0.4131], ["O", 0.1682, 0.0515, 0.6364], ["Al", 0.6162, 0.7861, 0.522], ["O", 0.0198, 0.0253, 0.2342], ["Al", 0.977, 0.451, 0.1517], ["O", 0.1226, 0.2583, 0.6475], ["Al", 0.5313, 0.5285, 0.8711], ["Al", 0.0438, 0.1384, 0.9644], ["Al", 0.3927, 0.5134, 0.1998], ["Al", 0.2578, 0.0877, 0.2928], ["Ga", 0.3733, 0.874, 0.1316], ["Ga", 0.9942, 0.1931, 0.2403], ["Ga", 0.1093, 0.146, 0.523], ["Al", 0.4676, 0.7474, 0.3363], ["O", 0.8955, 0.8155, 0.2191], ["Al", 0.6897, 0.4555, 0.1261], ["Ga", 0.815, 0.4487, 0.9049], ["O", 0.8798, 0.9433, 0.8647], ["Al", 0.2442, 0.666, 0.288], ["O", 0.1993, 0.834, 0.5876], ["O", 0.6078, 0.0908, 0.3937], ["Al", 0.5066, 0.3043, 0.0562], ["O", 0.973, 0.6059, 0.1712], ["O", 0.7889, 0.0667, 0.6658], ["Ga", 0.8552, 0.62, 0.5275], ["O", 0.4799, 0.3875, 0.9098], ["Al", 0.283, 0.9448, 0.6696], ["Al", 0.1629, 0.6843, 0.0533], ["O", 0.7709, 0.7776, 0.5564], ["O", 0.5668, 0.1923, 0.6929], ["O", 0.5552, 0.6909, 0.635], ["O", 0.2487, 0.467, 0.5187], ["Al", 0.5529, 0.0712, 0.0182], ["Al", 0.9151, 0.0328, 0.7421], ["O", 0.4905, 0.7906, 0.1893], ["O", 0.9939, 0.6758, 0.5864], ["O", 0.7591, 0.309, 0.854], ["O", 0.9672, 0.4652, 0.5102], ["O", 0.1714, 0.204, 0.2352], ["O", 0.0509, 0.7833, 0.7858], ["O", 0.1582, 0.6052, 0.9174], ["Al", 0.4764, 0.7269, 0.7647], ["Ga", 0.7603, 0.1443, 0.3931], ["O", 0.5561, 0.6967, 0.8964], ["O", 0.9508, 0.9311, 0.6282], ["O", 0.6681, 0.5274, 0.9674], ["O", 0.6175, 0.7017, 0.3826], ["O", 0.9073, 0.5567, 0.8365], ["O", 0.8208, 0.1566, 0.2455], ["Ga", 0.635, 0.0453, 0.7141], ["O", 0.8655, 0.6479, 0.3685], ["Ga", 0.1052, 0.5529, 0.5287], ["Al", 0.5131, 0.172, 0.2991], ["Ga", 0.3324, 0.9068, 0.9022], ["O", 0.6286, 0.9458, 0.5801], ["Ga", 0.9252, 0.933, 0.3234], ["O", 0.5177, 0.4598, 0.1291], ["O", 0.3186, 0.3961, 0.2756], ["Al", 0.2533, 0.5493, 0.8093], ["O", 0.9562, 0.3562, 0.275], ["O", 0.7123, 0.0532, 0.0427], ["O", 0.2273, 0.9854, 0.8166], ["O", 0.0067, 0.7518, 0.0066], ["O", 0.7262, 0.5236, 0.5297], ["O", 0.3299, 0.1901, 0.7732], ["O", 0.2677, 0.3987, 0.8], ["Ga", 0.1866, 0.8745, 0.4296], ["O", 0.1289, 0.7671, 0.1948], ["Al", 0.0008, 0.7015, 0.3012], ["Al", 0.7469, 0.9368, 0.9419], ["Al", 0.7999, 0.9318, 0.568], ["Al", 0.5958, 0.5394, 0.6098], ["O", 0.3979, 0.0869, 0.3578], ["O", 0.767, 0.7936, 0.9978], ["O", 0.5994, 0.4687, 0.7437], ["Al", 0.9215, 0.3459, 0.4275], ["Al", 0.2273, 0.3303, 0.1628], ["O", 0.1115, 0.4043, 0.1022], ["Al", 0.4973, 0.0026, 0.4707], ["O", 0.5299, 0.1921, 0.9311], ["O", 0.1232, 0.6218, 0.3745], ["Al", 0.8801, 0.7196, 0.0994], ["O", 0.2995, 0.8023, 0.3421], ["O", 0.3971, 0.5974, 0.7989], ["O", 0.2624, 0.9832, 0.1792], ["Al", 0.1713, 0.1399, 0.7701], ["Ga", 0.1131, 0.9249, 0.1445], ["O", 0.3407, 0.3055, 0.0565], ["Al", 0.6611, 0.6819, 0.0084], ["O", 0.4438, 0.96, 0.0074], ["O", 0.9394, 0.1923, 0.0637], ["Ga", 0.6031, 0.3009, 0.8199], ["O", 0.1757, 0.2053, 0.9228], ["O", 0.2676, 0.8071, 0.015], ["Ga", 0.2425, 0.3615, 0.6412], ["O", 0.3876, 0.8487, 0.7574], ["Al", 0.7818, 0.1888, 0.0971], ["O", 0.0686, 0.9825, 0.9997], ["O", 0.4874, 0.8519, 0.4507], ["O", 0.6709, 0.3009, 0.094], ["Al", 0.6463, 0.4033, 0.4158], ["O", 0.7683, 0.2988, 0.4468], ["O", 0.1437, 0.5683, 0.7002], ["Al", 0.7271, 0.6281, 0.3042], ["Al", 0.0107, 0.8686, 0.9086], ["O", 0.6993, 0.4759, 0.2872], ["O", 0.7298, 0.6446, 0.1467], ["O", 0.0302, 0.8335, 0.4032], ["Ga", 0.3862, 0.3967, 0.4323], ["O", 0.3613, 0.2797, 0.5521], ["O", 0.6271, 0.9665, 0.851], ["O", 0.5201, 0.467, 0.4986], ["O", 0.3946, 0.6067, 0.3254], ["O", 0.0136, 0.1211, 0.8109], ["Al", 0.0484, 0.8115, 0.6317]]}, "structure_after_r2scan": {"lattice_angstrom": [[11.159, 0.294, 0.095], [0.294, 11.547, -0.213], [0.095, -0.213, 11.453]], "sites_fractional": [["O", 0.5099, 0.1623, 0.1484], ["O", 0.8368, 0.0035, 0.4349], ["O", 0.8433, 0.4434, 0.0663], ["O", 0.5298, 0.3162, 0.3592], ["Al", 0.4119, 0.1817, 0.6551], ["O", 0.9954, 0.2065, 0.4278], ["Al", 0.2971, 0.2748, 0.9051], ["O", 0.4031, 0.037, 0.5953], ["Al", 0.0386, 0.6117, 0.8134], ["O", 0.2645, 0.5884, 0.1408], ["O", 0.1818, 0.0389, 0.4134], ["O", 0.1595, 0.0527, 0.634], ["Al", 0.6128, 0.7911, 0.519], ["O", 0.0341, 0.0196, 0.2274], ["Al", 0.9719, 0.4462, 0.151], ["O", 0.1208, 0.2626, 0.654], ["Al", 0.5394, 0.5401, 0.8783], ["Al", 0.038, 0.1256, 0.9637], ["Al", 0.386, 0.5028, 0.2039], ["Al", 0.259, 0.0859, 0.2916], ["Ga", 0.3892, 0.8697, 0.1158], ["Ga", 0.9967, 0.187, 0.2366], ["Ga", 0.1107, 0.1528, 0.5254], ["Al", 0.4722, 0.7467, 0.3262], ["O", 0.8921, 0.8163, 0.2269], ["Al", 0.6854, 0.4496, 0.1245], ["Ga", 0.8062, 0.4593, 0.9048], ["O", 0.8794, 0.931, 0.8642], ["Al", 0.2478, 0.6746, 0.276], ["O", 0.2075, 0.8352, 0.5841], ["O", 0.6098, 0.0966, 0.3949], ["Al", 0.5078, 0.3076, 0.0518], ["O", 0.986, 0.6041, 0.1607], ["O", 0.7881, 0.0589, 0.6687], ["Ga", 0.8595, 0.6231, 0.5235], ["O", 0.4998, 0.3984, 0.9125], ["Al", 0.284, 0.9491, 0.6675], ["Al", 0.1215, 0.6438, 0.0737], ["O", 0.7733, 0.7777, 0.5483], ["O", 0.5641, 0.1939, 0.6954], ["O", 0.5521, 0.7022, 0.6323], ["O", 0.2461, 0.4667, 0.5162], ["Al", 0.5526, 0.0771, 0.0156], ["Al", 0.9139, 0.02, 0.7456], ["O", 0.5076, 0.7697, 0.1653], ["O", 0.008, 0.6704, 0.5777], ["O", 0.7626, 0.3194, 0.8477], ["O", 0.9704, 0.4654, 0.5], ["O", 0.1738, 0.2017, 0.2308], ["O", 0.0601, 0.7665, 0.787], ["O", 0.1504, 0.5945, 0.9278], ["Al", 0.4748, 0.7281, 0.7702], ["Ga", 0.7629, 0.1467, 0.4004], ["O", 0.5438, 0.7076, 0.9085], ["O", 0.9536, 0.9149, 0.633], ["O", 0.6586, 0.5438, 0.989], ["O", 0.6157, 0.697, 0.3843], ["O", 0.9014, 0.5584, 0.8369], ["O", 0.8217, 0.1483, 0.2503], ["Ga", 0.63, 0.0439, 0.7122], ["O", 0.8748, 0.6409, 0.3637], ["Ga", 0.1058, 0.5506, 0.4992], ["Al", 0.5142, 0.1778, 0.2991], ["Ga", 0.3303, 0.9181, 0.8997], ["O", 0.6282, 0.9479, 0.574], ["Ga", 0.9343, 0.9405, 0.3173], ["O", 0.5154, 0.4481, 0.1356], ["O", 0.3154, 0.3917, 0.2801], ["Al", 0.2597, 0.5415, 0.825], ["O", 0.9506, 0.3525, 0.2696], ["O", 0.7131, 0.052, 0.0411], ["O", 0.2182, 0.9879, 0.8128], ["O", 0.99, 0.748, 0.0077], ["O", 0.7287, 0.5313, 0.5205], ["O", 0.3238, 0.178, 0.7794], ["O", 0.2788, 0.3919, 0.8107], ["Ga", 0.1892, 0.8803, 0.4292], ["O", 0.1297, 0.7637, 0.1894], ["Al", 0.0009, 0.7084, 0.2975], ["Al", 0.7415, 0.9314, 0.9393], ["Al", 0.8052, 0.9285, 0.5642], ["Al", 0.5996, 0.5501, 0.6115], ["O", 0.3987, 0.0978, 0.3573], ["O", 0.7441, 0.8013, 0.0117], ["O", 0.6189, 0.5009, 0.7491], ["Al", 0.9201, 0.3471, 0.4221], ["Al", 0.2278, 0.3267, 0.1659], ["O", 0.1126, 0.4026, 0.1025], ["Al", 0.4983, 0.011, 0.4653], ["O", 0.53, 0.1949, 0.9301], ["O", 0.1284, 0.6243, 0.3599], ["Al", 0.8624, 0.7301, 0.102], ["O", 0.3051, 0.8053, 0.3327], ["O", 0.396, 0.6011, 0.8015], ["O", 0.277, 0.9775, 0.1823], ["Al", 0.1608, 0.1411, 0.7685], ["Ga", 0.1361, 0.9137, 0.129], ["O", 0.34, 0.3048, 0.0514], ["Al", 0.6281, 0.7022, 0.0434], ["O", 0.4494, 0.9662, 0.004], ["O", 0.938, 0.186, 0.0691], ["Ga", 0.6067, 0.2974, 0.8244], ["O", 0.162, 0.2024, 0.9256], ["O", 0.27, 0.824, 0.0123], ["Ga", 0.223, 0.381, 0.6519], ["O", 0.3912, 0.8564, 0.7553], ["Al", 0.7808, 0.1788, 0.1041], ["O", 0.0675, 0.9731, 0.9955], ["O", 0.4933, 0.8638, 0.4311], ["O", 0.6763, 0.2967, 0.0904], ["Al", 0.646, 0.41, 0.4153], ["O", 0.7678, 0.3029, 0.4471], ["O", 0.1482, 0.542, 0.7126], ["Al", 0.7321, 0.6221, 0.3074], ["Al", 0.0123, 0.8555, 0.9102], ["O", 0.699, 0.475, 0.2843], ["O", 0.7329, 0.6572, 0.1595], ["O", 0.0353, 0.8368, 0.3989], ["Ga", 0.3883, 0.3917, 0.4426], ["O", 0.3572, 0.2876, 0.5649], ["O", 0.6252, 0.9715, 0.8478], ["O", 0.5192, 0.471, 0.5077], ["O", 0.3991, 0.611, 0.314], ["O", 0.0023, 0.1167, 0.8131], ["Al", 0.0607, 0.7997, 0.636]]}, "run_times": ["r²SCAN and HSE06 on the channel's crystal in our DFT code (8 atoms): 26 s on 16 vCPUs (Intel Xeon).", "melt and quench of the insulator on the channel with PET-MAD, 10 runs (239 atoms): 629 to 1,143 s each on 16 vCPUs (AMD EPYC, Intel Xeon).", "r²SCAN relaxation of the stack in our DFT code, 10 runs (239 atoms): 97 to 229 s each on 16 vCPUs (Intel Xeon).", "melt, quench and vibrations of the glass with PET-MAD, on its energy's gradient, 6 runs (125 atoms): 5,572 to 5,765 s each on 4 vCPUs (AMD EPYC).", "r²SCAN relaxation of the glass in our DFT code, 6 runs (125 atoms): 160 to 303 s each on 16 vCPUs (AMD EPYC, Intel Xeon).", "levels of the glass in our DFT code, once with HSE06 and twice with dielectric-dependent PBE0, 6 runs (125 atoms): 225 to 389 s each on 16 vCPUs (AMD EPYC, Intel Xeon)."]}